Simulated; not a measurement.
{"material": "amorphous SiO₂/largely crystalline HfO₂ with an oxide layer of 75% Sn and 25% Y", "family": "dipole layers between amorphous silica and largely crystalline hafnia", "design": {"dopant": "Sn", "codopant": "Y", "share": 25}, "added_cations_1e14_per_cm2": {"Sn": 5.44, "Y": 1.81}, "method": "Learned potentials made this structure. NEP89 quenched the two films, and PET-MAD relaxed them, and then, with every mass set to 25 u, melted the middle of the stack at 5000 K, held it at 3200 K for 4.5 ps, cooled it to 1400 K in 9 ps and then to 100 K, and relaxed it. r²SCAN at 500 eV (PAW, Γ point, dipole correction) then relaxed it for up to 12 steps, towards 0.12 eV/Å. Atoms tagged 0 stayed where the potentials put them, and those tagged 2 moved as one body. The undoped stacks' and crystalline oxides' values were calculated beforehand in the DFT code, with the same PAW files. A threshold shift is the vacuum step of a blank, which is the same stack with a layer of HfO₂, less this stack's.", "check_against_measurements": "This method missed its check: for six elements, differences between mean shifts were 0.32 V off, where 0.25 was allowed and predicting no change gives 0.44. That supports a large change's direction, and not its size. The other quantities are unchecked. No measured shift was compared for Sn. Measured with Y alone, in other stacks: −0.14 V for 0.1 nm of its oxide, and −0.22 V for 0.7 nm (Zheng et al., IEEE Transactions on Electron Devices, 2022).", "limits": "There is no silicon channel, gate metal or fixed charge, and the layer was put at the interface by hand. The potentials have no explicit long-range electrostatics. PET-MAD's energies favour large dipoles more than r²SCAN's do, so it probably exaggerates differences between layers. The slab's free faces can set its gap. The melt's height is fixed by an assumed volume for each oxide, which the added thickness mostly repeats.", "note": "This is one small glass. Its step scatters from glass to glass by 0.6 to 1.2 V, depending on the layer, so only the mean of many is a prediction. A state's shares are as the DFT code divides it among the atoms, and another division would give other shares.", "zero_of_the_shifts": "The blank only adds HfO₂ to HfO₂, which should shift nothing, yet its vacuum step lies 0.26 ± 0.05 V from that of the stack with no layer, for an unknown cause. So the zero of these shifts is unsure by about that much, and those from the blank were mostly more negative than the measured ones. This layer's mean shift is negative from the blank and positive from the stack with no layer, so the calculation doesn't show which way it moves a threshold.", "threshold_shift_of_all_cells_V": {"mean": -0.056, "standard_error": 0.067, "cells": 123, "mean_from_the_stack_with_no_layer": 0.187}, "r2SCAN": {"vacuum_step_hafnia_less_silica_eV": -1.99, "slab_gap_eV": 2.113, "highest_filled_state_shares": {"Si": 0.05, "O": 0.95, "Hf": 0.0, "Sn": 0.0, "Y": 0.0}, "lowest_empty_state_shares": {"Si": 0.04, "O": 0.61, "Hf": 0.03, "Sn": 0.3, "Y": 0.02}, "threshold_shift_V": 0.83, "largest_force_left_eV_per_angstrom": 0.105, "dopants": {"Sn": {"effective_coordination_number": 5.01, "oxygen_bond_angstrom": 2.026, "share_of_its_oxygens_on_Si": 0.64, "share_of_its_oxygens_on_Hf": 0.32}, "Y": {"effective_coordination_number": 5.89, "oxygen_bond_angstrom": 2.31, "share_of_its_oxygens_on_Si": 0.57, "share_of_its_oxygens_on_Hf": 0.64}}, "Si_O_Si_bridges": 39, "oxygens_on_one_Si": 19, "O_O_bonds": 0}, "structure_from_the_learned_potentials": {"cell_angstrom": [10.5, 10.5, 30.0], "elements": "Si Si O O Si O Si O Si Si O O O O O O Si O O Si O O Si O O O O O Si O O O O Si O O Si Si O O Si O Si Si O O Si Si O O O O O O Si O O O O O O O Si O O Si O Si Si O O Si O O O O O O Hf O Hf O O O Hf O O O O O O O Hf O O Hf O O O Hf O Hf Hf Hf Hf O Hf O Hf Hf O Hf O O O O O Hf O O Hf Hf O O Hf Hf O O O O O O O O O Hf Hf O O O Hf O Hf Hf Sn O Sn O O O O Sn Y O Sn O O O O O Sn O Sn O O Y O", "tags": "01010000111000011101111001001111111001100001110001010110001110011110111022211112211121111122122211112122122121122121211221212111121112221121111211111111111111111111111", "positions_angstrom": [[4.026, 0.804, 6.315], [1.217, 3.071, 13.24], [7.85, 9.579, 5.469], [8.021, 6.564, 9.971], [6.425, 9.243, 6.226], [7.815, 1.216, 8.683], [9.622, 6.257, 6.144], [5.628, 2.714, 8.962], [2.294, 6.473, 14.121], [1.928, 3.416, 10.188], [4.97, 9.735, 14.472], [0.784, 2.546, 5.624], [5.471, 4.987, 5.675], [0.204, 5.222, 5.444], [9.85, 6.064, 7.763], [1.515, 6.474, 9.04], [7.203, 2.557, 9.39], [2.067, 8.286, 10.967], [6.724, 6.075, 7.736], [7.209, 5.474, 9.14], [0.542, 4.277, 9.97], [3.43, 4.289, 10.192], [5.682, 0.963, 16.467], [9.876, 7.841, 5.797], [8.093, 5.905, 5.635], [5.638, 9.939, 17.04], [2.8, 4.302, 5.563], [1.184, 4.244, 7.637], [8.765, 7.903, 10.586], [7.176, 2.544, 11.0], [1.834, 9.158, 8.549], [2.277, 2.298, 9.117], [9.462, 3.718, 18.863], [4.762, 4.069, 9.202], [5.79, 5.111, 9.886], [3.598, 0.368, 7.848], [8.024, 10.09, 8.592], [1.308, 8.03, 9.518], [2.425, 2.485, 14.218], [4.524, 2.376, 6.159], [1.084, 0.961, 5.927], [5.212, 10.276, 5.842], [9.383, 9.387, 6.039], [10.325, 0.5, 13.387], [0.184, 1.932, 12.755], [1.937, 0.37, 10.346], [1.238, 4.073, 6.025], [2.177, 0.593, 8.637], [4.113, 4.438, 7.816], [5.056, 3.71, 12.495], [6.049, 7.687, 5.828], [3.407, 5.216, 14.29], [2.629, 0.649, 5.446], [8.092, 9.315, 10.034], [7.489, 4.162, 14.785], [6.734, 9.429, 7.829], [9.28, 9.691, 7.644], [1.032, 0.646, 7.515], [7.926, 3.983, 8.947], [2.049, 3.388, 11.847], [10.239, 8.005, 9.981], [10.432, 10.447, 5.346], [4.257, 4.004, 6.258], [8.811, 0.177, 13.123], [0.317, 4.235, 13.84], [2.096, 9.788, 11.512], [1.018, 10.025, 12.784], [0.467, 5.274, 8.657], [6.399, 2.767, 12.407], [8.838, 7.595, 12.191], [3.495, 9.94, 12.354], [6.55, 6.152, 6.142], [5.506, 9.83, 23.842], [7.971, 8.411, 22.5], [2.956, 9.954, 23.956], [1.332, 8.182, 18.116], [6.893, 6.57, 20.321], [0.279, 1.196, 22.029], [7.843, 3.067, 18.05], [10.479, 9.981, 23.999], [9.807, 1.407, 23.646], [5.992, 4.095, 15.341], [0.165, 8.255, 21.9], [5.733, 7.245, 14.541], [9.574, 4.744, 23.513], [1.508, 6.644, 20.23], [6.589, 7.824, 17.894], [7.931, 8.902, 15.042], [0.718, 3.6, 16.48], [0.273, 4.808, 21.872], [3.067, 6.611, 23.883], [7.995, 4.559, 22.329], [5.406, 1.507, 19.869], [0.571, 3.07, 23.792], [8.44, 6.437, 23.974], [6.727, 10.015, 22.273], [1.082, 6.502, 15.166], [1.323, 9.857, 20.148], [5.48, 4.948, 21.876], [4.081, 3.566, 15.243], [5.535, 1.355, 22.037], [5.552, 8.13, 19.665], [4.21, 8.293, 23.394], [1.9, 3.066, 22.267], [0.148, 8.208, 19.749], [2.723, 8.32, 21.98], [1.612, 10.017, 22.349], [3.137, 7.897, 14.286], [4.262, 1.107, 23.647], [2.406, 10.004, 18.332], [3.74, 6.749, 16.744], [9.632, 8.086, 23.551], [0.38, 6.496, 23.855], [5.439, 8.284, 21.73], [2.801, 4.858, 22.039], [2.047, 6.164, 12.54], [5.788, 1.797, 24.654], [5.686, 4.758, 19.875], [6.93, 4.894, 18.205], [8.658, 3.016, 24.355], [6.936, 6.385, 22.456], [2.642, 2.891, 18.545], [8.046, 0.927, 22.925], [4.28, 3.301, 19.793], [4.33, 4.994, 23.548], [8.169, 6.57, 18.435], [8.514, 3.571, 15.952], [4.436, 6.281, 19.501], [9.536, 6.382, 19.89], [3.487, 3.071, 23.717], [3.815, 8.643, 18.9], [8.236, 5.641, 14.519], [1.483, 3.077, 20.233], [5.559, 6.823, 23.83], [2.74, 1.202, 22.125], [1.694, 6.521, 22.285], [0.334, 4.769, 19.806], [6.316, 10.125, 20.161], [6.019, 4.35, 24.334], [6.879, 2.915, 19.928], [4.662, 8.311, 16.047], [6.568, 8.886, 12.546], [2.76, 6.688, 18.411], [6.848, 2.864, 23.415], [3.738, 5.169, 12.095], [1.511, 1.291, 17.67], [6.961, 10.431, 13.814], [1.837, 4.888, 18.45], [7.561, 3.389, 13.374], [4.418, 1.538, 15.662], [3.668, 3.722, 17.072], [7.582, 7.422, 13.714], [2.923, 0.211, 14.505], [4.842, 6.752, 11.783], [10.466, 1.825, 16.521], [3.66, 1.002, 18.995], [0.284, 0.542, 15.004], [9.013, 8.593, 18.648], [8.902, 1.219, 17.543], [5.907, 1.338, 12.937], [10.227, 5.098, 15.553], [9.377, 6.144, 16.99], [4.652, 8.329, 12.916], [3.03, 9.625, 16.406], [6.092, 1.805, 17.819], [7.908, 9.654, 17.094], [7.05, 0.944, 15.575]]}, "structure_after_r2SCAN": {"cell_angstrom": [10.5, 10.5, 30.0], "elements": "Si Si O O Si O Si O Si Si O O O O O O Si O O Si O O Si O O O O O Si O O O O Si O O Si Si O O Si O Si Si O O Si Si O O O O O O Si O O O O O O O Si O O Si O Si Si O O Si O O O O O O Hf O Hf O O O Hf O O O O O O O Hf O O Hf O O O Hf O Hf Hf Hf Hf O Hf O Hf Hf O Hf O O O O O Hf O O Hf Hf O O Hf Hf O O O O O O O O O Hf Hf O O O Hf O Hf Hf Sn O Sn O O O O Sn Y O Sn O O O O O Sn O Sn O O Y O", "tags": "01010000111000011101111001001111111001100001110001010110001110011110111022211112211121111122122211112122122121122121211221212111121112221121111211111111111111111111111", "positions_angstrom": [[4.026, 0.804, 6.315], [1.333, 2.952, 13.239], [7.85, 9.579, 5.469], [8.033, 6.561, 9.965], [6.425, 9.243, 6.226], [7.815, 1.216, 8.683], [9.622, 6.257, 6.144], [5.628, 2.714, 8.962], [2.438, 6.377, 14.13], [1.939, 3.412, 10.187], [5.153, 9.593, 14.445], [0.784, 2.546, 5.624], [5.471, 4.987, 5.675], [0.204, 5.222, 5.444], [9.85, 6.064, 7.763], [1.539, 6.467, 8.994], [7.21, 2.561, 9.368], [2.13, 8.216, 10.928], [6.724, 6.075, 7.736], [7.221, 5.473, 9.129], [0.57, 4.302, 9.992], [3.463, 4.253, 10.196], [5.88, 0.836, 16.407], [9.876, 7.841, 5.797], [8.093, 5.905, 5.635], [5.844, 9.815, 16.993], [2.8, 4.302, 5.563], [1.184, 4.244, 7.637], [8.806, 7.888, 10.564], [7.214, 2.531, 10.976], [1.829, 9.185, 8.563], [2.22, 2.281, 9.122], [9.672, 3.565, 18.826], [4.78, 4.071, 9.184], [5.808, 5.098, 9.881], [3.598, 0.368, 7.848], [8.024, 10.09, 8.592], [1.337, 8.011, 9.49], [2.556, 2.35, 14.184], [4.524, 2.376, 6.159], [1.084, 0.961, 5.927], [5.212, 10.276, 5.842], [9.383, 9.387, 6.039], [10.488, 0.362, 13.392], [0.281, 1.82, 12.795], [2.1, 0.34, 10.371], [1.238, 4.073, 6.025], [2.177, 0.593, 8.637], [4.113, 4.438, 7.816], [5.126, 3.569, 12.574], [6.049, 7.687, 5.828], [3.517, 5.092, 14.296], [2.629, 0.649, 5.446], [8.121, 9.306, 10.034], [7.637, 4.04, 14.772], [6.734, 9.429, 7.829], [9.28, 9.691, 7.644], [1.032, 0.646, 7.515], [7.937, 3.984, 8.932], [2.109, 3.317, 11.835], [10.272, 7.998, 9.952], [10.432, 10.447, 5.346], [4.257, 4.004, 6.258], [8.994, -0.017, 13.076], [0.451, 4.147, 13.804], [2.258, 9.707, 11.482], [1.231, 9.95, 12.801], [0.467, 5.274, 8.657], [6.491, 2.654, 12.409], [8.969, 7.509, 12.156], [3.668, 9.79, 12.315], [6.55, 6.152, 6.142], [5.708, 9.69, 23.798], [8.174, 8.27, 22.455], [3.158, 9.813, 23.911], [1.529, 8.038, 18.075], [7.101, 6.428, 20.281], [0.483, 1.069, 21.988], [8.049, 2.924, 18.012], [10.681, 9.841, 23.954], [10.01, 1.267, 23.601], [6.144, 3.992, 15.341], [0.363, 8.1, 21.859], [5.909, 7.085, 14.514], [9.777, 4.604, 23.468], [1.712, 6.506, 20.186], [6.772, 7.693, 17.852], [8.087, 8.755, 15.01], [0.889, 3.46, 16.43], [0.473, 4.674, 21.827], [3.27, 6.471, 23.839], [8.198, 4.418, 22.284], [5.617, 1.354, 19.81], [0.774, 2.93, 23.748], [8.643, 6.296, 23.929], [6.93, 9.875, 22.228], [1.226, 6.397, 15.173], [1.519, 9.71, 20.115], [5.687, 4.802, 21.833], [4.245, 3.434, 15.184], [5.738, 1.214, 21.992], [5.747, 7.982, 19.621], [4.413, 8.153, 23.349], [2.103, 2.926, 22.222], [0.351, 8.064, 19.704], [2.926, 8.18, 21.935], [1.814, 9.876, 22.305], [3.306, 7.783, 14.291], [4.465, 0.967, 23.602], [2.608, 9.858, 18.289], [3.937, 6.618, 16.712], [9.835, 7.946, 23.506], [0.583, 6.356, 23.81], [5.637, 8.137, 21.688], [3.003, 4.718, 21.994], [2.185, 6.1, 12.544], [5.991, 1.657, 24.61], [5.9, 4.604, 19.832], [7.135, 4.754, 18.174], [8.86, 2.876, 24.31], [7.139, 6.245, 22.412], [2.856, 2.742, 18.515], [8.249, 0.786, 22.88], [4.49, 3.152, 19.753], [4.532, 4.854, 23.503], [8.356, 6.441, 18.405], [8.665, 3.444, 15.929], [4.65, 6.126, 19.446], [9.744, 6.239, 19.834], [3.689, 2.931, 23.672], [4.008, 8.5, 18.878], [8.398, 5.504, 14.484], [1.691, 2.942, 20.193], [5.762, 6.683, 23.786], [2.943, 1.062, 22.08], [1.896, 6.38, 22.241], [0.542, 4.626, 19.757], [6.521, 9.977, 20.123], [6.221, 4.209, 24.29], [7.085, 2.764, 19.884], [4.886, 8.171, 16.021], [6.712, 8.741, 12.516], [2.967, 6.545, 18.37], [7.05, 2.724, 23.37], [3.827, 5.043, 12.109], [1.7, 1.153, 17.644], [7.134, 10.295, 13.755], [2.035, 4.744, 18.406], [7.669, 3.257, 13.366], [4.61, 1.407, 15.608], [3.842, 3.562, 17.019], [7.746, 7.282, 13.682], [3.099, 0.056, 14.474], [4.964, 6.595, 11.806], [10.66, 1.687, 16.5], [3.87, 0.85, 18.949], [0.425, 0.391, 15.012], [9.203, 8.454, 18.613], [9.098, 1.08, 17.514], [6.056, 1.194, 12.897], [10.384, 4.963, 15.518], [9.548, 5.998, 16.96], [4.806, 8.192, 12.894], [3.24, 9.495, 16.385], [6.291, 1.67, 17.767], [8.113, 9.524, 17.047], [7.244, 0.818, 15.512]]}, "run_times": ["melt and quench of 2 cells with the learned potential PET-MAD, 64 runs (167 atoms): 2,192 to 5,399 s each on 4 vCPUs (AMD EPYC, Intel Xeon).", "r²SCAN relaxation, 127 runs (167 atoms): 117 to 1,279 s each on 16 vCPUs (AMD EPYC, Intel Xeon).", "HSE06 single point, 4 runs (167 atoms): 496 to 995 s each on 16 vCPUs (AMD EPYC, Intel Xeon)."]}